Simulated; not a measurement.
{"formula": "NdRh3C", "space_group": "Pm-3m", "property": "electric field gradients and quadrupole couplings", "method": {"name": "r²SCAN", "program": "our DFT code", "known_error": "In our tests on 74 crystals, 83 quadrupole couplings of various elements lay typically 10% from the measured ones, and within 25% four times in five, though small ones can be far off."}, "notes": ["The gradients are for atoms at rest. Vzz is the tensor's principal value of largest size.", "In our tests on five metals of lanthanides with 4f in the core, each relaxed in both codes, our DFT code's and VASP's gradients at atoms other than the lanthanide and Pt differed by up to a quarter, and small ones and their asymmetries by more.", "The remaining notes are on the crystal's structure and ground state.", "Nd is calculated as trivalent, with its 4f electrons held in the core, so their moment and levels are left out. Its PAW file is pslibrary's, regenerated with an added f projector that was set by agreement with VASP."], "caution": "Some of these results are doubtful; see the notes after them.", "values": {"sites": {"Nd": {"Vzz_1e21_V_per_m2": 0.0}, "Rh": {"Vzz_1e21_V_per_m2": -0.26, "asymmetry": 0.0, "Vzz_axis": "along ⟨100⟩ (towards a neighbouring C)"}, "C": {"Vzz_1e21_V_per_m2": 0.0}}}, "structure": {"cell": {"a": 4.204}, "sites": [["Nd", "1a", 0, 0, 0], ["Rh", "3c", 0, 0.5, 0.5], ["C", "1b", 0.5, 0.5, 0.5]], "relaxed_in": "r²SCAN", "starting_structure": "a calculated one from the Materials Project"}, "ground_state": {"method": "r²SCAN", "program": "our DFT code", "energy_above_hull_meV_per_atom": 0, "magnetic_order_without_4f_moments": "none"}, "notes_on_the_results": {"notes": ["At Rh, a coarser mesh of k-points changes the gradient by 12%.", "Among the atoms of Rh, Vzz lies along 3 different directions.", "By Löwdin's projections, Rh's d orbitals hold 8.29 electrons, and dxy + dx²−y² − (dxz + dyz)/2 − dz² is +0.53, with z along the axis of Vzz. These counts move charge from anions to cations, so they compare only between sites with like neighbours, and to about 0.03 electron. A positive imbalance makes Vzz more positive, but uneven p orbitals, which aren't counted, often outweigh it."]}, "run_times": {"this_property": ["Our DFT code, r²SCAN single point with electric field gradients, 2 runs (5 atoms): 8 s (2,916 k-points) and 12 s (5,324 k-points) on 4 vCPUs (AMD EPYC).", "Our DFT code, r²SCAN single point (5 atoms, 1,372 k-points): 6 s on 4 vCPUs (AMD EPYC).", "Together these used 1.7 vCPU-minutes."]}}